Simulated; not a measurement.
{"compound": "Zr(hmds)2(NMe2)Cl", "formula": "C14H42ClN3Si4Zr", "g_per_mol": 491.5, "ligands_with_charges_guessed_from_their_bond_lengths": {"hmds": "C[Si](C)(C)[N-][Si](C)(C)C, bound by 1 N", "NMe2": "C[N-]C, bound by 1 N", "Cl": "[Cl-], bound by 1 Cl"}, "crystal": "The start is a measured structure (at 173 K, Xianghua Yu et al., 2004, doi:10.1021/ic049023v; COD 4311880). As it's used here, it's in P2_1/c and is made of molecules, with 8 C14H42ClN3Si4Zr in a primitive cell.", "method": "Plane-wave PAW DFT in VASP 6.6.1, at 520 eV, without spin–orbit coupling. rev-vdW-DF2 relaxed the crystal, with its cell and in its starting symmetry unless a mode at Γ proved clearly unstable, and the free molecule. r²SCAN-D4, r²SCAN+rVV10 and, in all but the dearest crystals, PBE0-D4 are single points on those structures. The compound is taken to stay this crystal and to evaporate whole: melting, other crystal forms, the loss of a ligand and decomposition weren't calculated, so a value doesn't show that it can be sublimed. Each molecule is in a cube that keeps it over 9 Å from its images, with a dipole correction. The crystal's k-mesh is 2×1×1 for its energies, in a primitive cell of 10.2×17.9×29.0 Å, and repeats over at least 10.5 Å for its relaxation. PBE0's exact exchange is cut off at 7 Å in both phases. No larger or smaller molecule was tried in the vapour. Its vibrations weren't calculated, so it has no vapour pressure, and the crystal's stability is untested.", "known_errors": ["In a check against measurements, rev-vdW-DF2 met our marks for enthalpies and temperatures, but missed our mark for changes between like compounds. They're mostly halides, carbonyls, cyclopentadienyls and β-diketonates, with no amide or alkoxide. Some vibrations, single points and gases' shapes were redone after its first scores.", "On 69 measured crystals the enthalpy's mean error was 13% in rev-vdW-DF2, 13% in r²SCAN-D4, 19% in r²SCAN+rVV10 and 11% in PBE0-D4, with biases of +8%, +3%, +17% and +3%. Part of that is the measurements', as two of one compound differ by 13% on average, in the 39 that have several. In rev-vdW-DF2 the change between 92 like pairs was off by 14 kJ/mol (81% of its mean size), with the right sign in 40 of the 53 changes of 10 kJ/mol or more.", "On 29, the kelvins at which a measured pressure is reached were off by 8%, 12%, 8% and 12%, in that order of methods, and the pressures by a mean 1.0, 1.6, 1.0 and 1.7 powers of ten. For the 16 metal-organics, hypothetical packings included, log10 of the calculated pressure over the measured one averaged +1.2, +1.9, +0.1 and +2.4, and 9 M(acac)3's entropies of sublimation were 12 to 20% too high, which r²SCAN+rVV10's high enthalpies offset.", "Hypothetical packings were off by 24% in 25 enthalpies and 15% in 6 temperatures, in rev-vdW-DF2. The worst temperature, ZrBr4's, was off by -44%.", "A second DFT program, our DFT code, repeated 44 early crystals' static energies on the same structures. It differed by a mean 1.5% in r²SCAN+rVV10, but was always lower in rev-vdW-DF2: by 4 to 7% for compounds with carbon, and by up to 18% for halides.", "In small crystals, 680 eV (six tested) or finer grids (five) moved the static energies by 0.6% at most. Another 3 Å on the least vacuum and the mesh's least repeat (eleven) moved them by up to 0.3%, or 2% in SbI3. A larger cell for the vibrations moved six crystals' entropies by up to 1.6%, and their lowest optical modes by up to 7%, but in 39 whose first cell had forces of over 0.04 eV/Å it moved the entropy by up to 6%, and in 17 of those a low mode by 10 to 58%. ", "For a random 30 early molecules of over 35 atoms, a longer search of the gas's shapes, from another seed, gained at most 0.6 kJ/mol (0.3% of the static energy). "], "spin": {"net_unpaired_electrons": "0", "about": "No other spin of the crystal's own molecule was calculated."}, "sublimation": [{"change": "Zr(hmds)2(NMe2)Cl, crystal → Zr(hmds)2(NMe2)Cl, gas", "static_energy_kJ_per_mol": {"rev-vdW-DF2": 133.3, "r²SCAN-D4": 114.8, "r²SCAN+rVV10": 132.6, "PBE0-D4": 111.8, "range": "21.5 kJ/mol, 17% of their mean size"}, "enthalpy_at_298_K_kJ_per_mol_guessed_as_2RT_less": {"rev-vdW-DF2": 128.3, "r²SCAN-D4": 109.9, "r²SCAN+rVV10": 127.7, "PBE0-D4": 106.8, "range": "21.5 kJ/mol, 18% of their mean size"}}], "parts_of_the_first_static_energy_kJ_per_mol": {"parting_the_rigid_molecules_in_rev-vdW-DF2": 138.6, "their_relaxing_in_the_gas_in_rev-vdW-DF2": -5.3, "the_D4_term_of_r²SCAN-D4": 83.9, "the_D4_term_of_PBE0-D4": 131.4}, "in_rev-vdW-DF2": {"mean_bonds_Å": {"measured": {"Zr–Cl": 2.429, "Zr–N": 2.048}, "relaxed_crystal": {"Zr–Cl": 2.443, "Zr–N": 2.063}, "gas": {"Zr–Cl": 2.427, "Zr–N": 2.065}}, "crystal": {"density_g_per_cm3": 1.282, "short_contacts_between_molecules_Å": {"H···H": 2.15, "Cl···H": 2.79, "C···C": 3.41}, "space_group": "P2_1/c", "hall_symbol": "-P 2ybc", "cell_Å_and_degrees": [10.166, 28.996, 17.942, 90.0, 105.642, 90.0], "fractional_sites": "Zr 0.0687 0.5019 0.2173; Zr 0.4288 0.7465 0.2767; Cl 0.2545 0.5382 0.1758; Cl 0.2424 0.7084 0.3139; Si 0.2457 0.4582 0.3934; Si 0.7456 0.5012 0.2398; Si 0.1576 0.5594 0.3693; Si 0.7913 0.5285 0.0851; Si 0.2454 0.7920 0.1055; Si 0.7520 0.7481 0.2546; Si 0.3435 0.6914 0.1212; Si 0.7045 0.7179 0.4077; N 0.0784 0.4357 0.1803; N 0.1491 0.5021 0.3363; N 0.8585 0.5119 0.1825; N 0.4194 0.8121 0.3167; N 0.3483 0.7478 0.1581; N 0.6390 0.7363 0.3113; C 0.2063 0.4141 0.1773; C 0.9657 0.4031 0.1575; C 0.4151 0.4520 0.3701; C 0.1527 0.4015 0.3779; C 0.2822 0.4704 0.5003; C 0.6980 0.5561 0.2823; C 0.8227 0.4609 0.3221; C 0.5835 0.4727 0.1820; C 0.3381 0.5815 0.4003; C 0.0598 0.5972 0.2866; C 0.0745 0.5675 0.4502; C 0.9348 0.5505 0.0464; C 0.6651 0.5773 0.0739; C 0.7092 0.4790 0.0215; C 0.2929 0.8335 0.3227; C 0.5328 0.8444 0.3389; C 0.3372 0.8489 0.1205; C 0.0807 0.7958 0.1345; C 0.1983 0.7812 0.9984; C 0.6754 0.7902 0.1749; C 0.7985 0.6944 0.2079; C 0.9148 0.7751 0.3146; C 0.1651 0.6673 0.0890; C 0.4275 0.6874 0.0398; C 0.4416 0.6520 0.2014; C 0.5594 0.6967 0.4456; C 0.7876 0.7658 0.4752; C 0.8253 0.6680 0.4142; H 0.2364 0.3862 0.2209; H 0.2896 0.4395 0.1873; H 0.1962 0.3982 0.1197; H 0.9570 0.3891 0.0987; H 0.8686 0.4197 0.1574; H 0.9815 0.3732 0.1975; H 0.4037 0.4371 0.3123; H 0.4841 0.4291 0.4122; H 0.4654 0.4859 0.3716; H 0.0625 0.4027 0.4009; H 0.2214 0.3742 0.4094; H 0.1181 0.3913 0.3166; H 0.3441 0.5016 0.5191; H 0.3391 0.4409 0.5324; H 0.1870 0.4740 0.5180; H 0.7842 0.5695 0.3284; H 0.6126 0.5496 0.3081; H 0.6653 0.5833 0.2384; H 0.8519 0.4274 0.3022; H 0.7449 0.4541 0.3534; H 0.9137 0.4755 0.3632; H 0.5219 0.4945 0.1353; H 0.5204 0.4655 0.2220; H 0.6040 0.4397 0.1567; H 0.4034 0.5610 0.4478; H 0.3382 0.6174 0.4205; H 0.3845 0.5810 0.3513; H 0.1018 0.5984 0.2359; H 0.0714 0.6328 0.3096; H 0.9496 0.5899 0.2670; H 0.9696 0.5537 0.4344; H 0.0680 0.6046 0.4622; H 0.1315 0.5506 0.5042; H 0.9762 0.5837 0.0724; H 0.0211 0.5265 0.0521; H 0.8917 0.5561 0.9837; H 0.5735 0.5683 0.0925; H 0.6306 0.5872 0.0122; H 0.7128 0.6079 0.1069; H 0.7813 0.4502 0.0247; H 0.6178 0.4656 0.0360; H 0.6785 0.4906 0.9608; H 0.3073 0.8493 0.3806; H 0.2103 0.8080 0.3146; H 0.2596 0.8613 0.2792; H 0.5162 0.8747 0.2996; H 0.6291 0.8277 0.3375; H 0.5438 0.8578 0.3983; H 0.3751 0.8587 0.1818; H 0.2677 0.8764 0.0904; H 0.4253 0.8480 0.0956; H 0.0343 0.7613 0.1329; H 0.0072 0.8183 0.0942; H 0.0949 0.8098 0.1931; H 0.1401 0.7492 0.9804; H 0.2884 0.7804 0.9756; H 0.1340 0.8101 0.9691; H 0.5841 0.7762 0.1330; H 0.7533 0.7978 0.1439; H 0.6466 0.8232 0.1967; H 0.8285 0.6658 0.2494; H 0.8858 0.7017 0.1840; H 0.7131 0.6824 0.1598; H 0.8951 0.8069 0.3433; H 0.9776 0.7841 0.2753; H 0.9765 0.7518 0.3589; H 0.1166 0.6680 0.1371; H 0.1701 0.6309 0.0716; H 0.0984 0.6860 0.0396; H 0.3668 0.7046 0.9870; H 0.4391 0.6508 0.0258; H 0.5301 0.7031 0.0557; H 0.4318 0.6170 0.1760; H 0.3977 0.6491 0.2512; H 0.5514 0.6596 0.2227; H 0.6045 0.6853 0.5059; H 0.5044 0.6670 0.4135; H 0.4843 0.7236 0.4483; H 0.8807 0.7795 0.4631; H 0.8159 0.7528 0.5352; H 0.7159 0.7947 0.4724; H 0.7718 0.6387 0.3800; H 0.8638 0.6564 0.4748; H 0.9142 0.6766 0.3927"}, "gas": {"Zr(hmds)2(NMe2)Cl": {"search": "The learned potential OrbMol-v2 relaxed 40 shaken starts, with any groups turned, and no other isomer tried. DFT relaxed the shape that it has in the crystal's start, and the potential's lowest. They ended within 0.3 kJ/mol.", "ligand_atoms_at_bonding_distance": "Zr has 1 Cl and 3 N", "dipole_D": 2.2, "structure_Å": "Zr -0.652 -0.035 0.429; Cl -2.389 -1.626 1.014; Si 2.072 -1.003 2.262; Si 0.955 1.566 -2.135; Si 1.234 -2.472 -0.286; Si -2.077 1.730 -1.903; N -0.834 1.380 1.882; N 1.088 -1.097 0.803; N -0.534 1.137 -1.294; C -0.580 2.808 1.757; C -1.314 1.039 3.218; C 2.432 0.776 2.753; C 3.760 -1.818 2.044; C 1.189 -1.873 3.680; C 2.416 1.584 -0.950; C 0.890 3.298 -2.882; C 1.315 0.372 -3.549; C 1.057 -4.111 0.621; C -0.178 -2.417 -1.555; C 2.858 -2.459 -1.242; C -3.500 0.917 -0.970; C -2.297 1.313 -3.727; C -2.309 3.582 -1.645; H -1.501 3.394 1.954; H -0.222 3.051 0.748; H 0.184 3.145 2.487; H -1.557 -0.031 3.290; H -2.234 1.609 3.459; H -0.559 1.279 3.993; H 1.517 1.358 2.932; H 3.019 1.295 1.979; H 3.026 0.780 3.682; H 3.708 -2.892 1.812; H 4.316 -1.715 2.991; H 4.353 -1.325 1.258; H 0.206 -1.424 3.890; H 1.788 -1.817 4.604; H 1.021 -2.937 3.450; H 2.261 2.315 -0.139; H 3.322 1.889 -1.501; H 2.604 0.605 -0.490; H 0.110 3.422 -3.649; H 1.861 3.493 -3.368; H 0.743 4.073 -2.114; H 1.460 -0.662 -3.204; H 2.236 0.679 -4.072; H 0.498 0.366 -4.287; H 1.869 -4.290 1.342; H 1.064 -4.945 -0.100; H 0.100 -4.144 1.166; H -1.102 -2.863 -1.160; H 0.142 -3.024 -2.420; H -0.421 -1.423 -1.971; H 3.054 -1.482 -1.710; H 2.818 -3.213 -2.046; H 3.717 -2.702 -0.601; H -3.599 -0.163 -1.148; H -3.476 1.079 0.121; H -4.424 1.398 -1.335; H -1.560 1.817 -4.370; H -3.300 1.623 -4.065; H -2.207 0.228 -3.896; H -2.223 3.846 -0.579; H -1.596 4.200 -2.207; H -3.324 3.863 -1.973"}}}, "run_times": ["r²SCAN single point on a molecule, to choose its spin, in VASP (65 atoms): 108 s on 16 vCPUs (AMD EPYC).", "rev-vdW-DF2 relaxation of a crystal and its cell in VASP, 2 runs (520 atoms): 7,644 to 11,140 s each on 32 vCPUs (AMD EPYC).", "single points on a crystal, up to r²SCAN+rVV10, in VASP (520 atoms): 4,628 s on 32 vCPUs (AMD EPYC).", "single points on a crystal, up to PBE0, in VASP (520 atoms): 24,209 s on 32 vCPUs (Intel Xeon).", "rev-vdW-DF2 single point on a molecule in its crystal's shape, in VASP, 2 runs (65 atoms): 190 to 249 s each on 16 vCPUs (AMD EPYC, Intel Xeon).", "a search of a molecule's shapes, with the learned potential OrbMol-v2 (65 atoms): 238 s on 8 vCPUs (AMD EPYC).", "rev-vdW-DF2 relaxation of a molecule in VASP, 2 runs (65 atoms): 2,127 to 2,143 s each on 16 vCPUs (AMD EPYC, Intel Xeon).", "single points on a molecule, up to r²SCAN+rVV10, in VASP (65 atoms): 816 s on 16 vCPUs (AMD EPYC).", "single points on a molecule, up to PBE0, in VASP (65 atoms): 1,125 s on 16 vCPUs (AMD EPYC)."]}